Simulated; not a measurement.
{"formula": "SbO(PO4)", "space_group": "C2/c", "property": "lattice thermal conductivity", "of": {"temperature_K": 300}, "method": {"name": "the phonons' Boltzmann equation with three-phonon, four-phonon and isotope scattering, and wave-like tunnelling between branches, on forces from r²SCAN", "program": "The DFT code, phono3py 4.13 and FourPhonon 1.3, with our own scripts for the force constants", "known_error": "In our test of r²SCAN near 300 K on 44 crystals that are bonded in three dimensions, it lay typically 13% above single crystals' measured values and 50% above polycrystals', and one in ten was off by a factor of 2."}, "notes": ["The conductivity is a mean over directions, for the perfect lattice as it is at 0 K, whether or not that survives to this temperature.", "The force constants were fitted to the forces in 100 randomly displaced supercells, with Born charges found by perturbation theory with r²SCAN.", "The strongest bonds set the cubic forces' share, which says little of a loosely held atom.", "The carriers' medians are weighted by the heat that each mode carries, and that of the free path needn't be the product of the other two. These medians follow whichever modes still carry the heat, so more scattering can raise them.", "Branches are counted from the lowest at each wavevector.", "The phonons' mesh has 490 wavevectors, and a listed mode's share of the heat is that of all its equivalent wavevectors together. The modes nearest Γ also stand for the longer waves that the mesh misses, so their shares, and those of the lowest frequencies, depend on the mesh. The four-phonon rates are sampled at random, so the lifetime and share of a mode that is scattered mostly that way can be far off.", "Tunnelling between branches is in the conductivity, and is left out of the shares of the heat and of the medians.", "The grains' walls are taken to scatter every phonon. The values by axis within one grain have the bulk crystal's tunnelling.", "An element's sites are numbered in the order in which the structure lists them.", "Wavevectors q are in the reciprocal axes of the conventional cell.", "The values leave out spin–orbit coupling.", "The remaining notes are on the crystal's structure and ground state.", "The gap in r²SCAN is typically 20 to 30% too narrow, by our tests."], "caution": "The crystal's structure or ground state is in some doubt; see the notes after the results.", "values": {"conductivity_W_per_m_K": 6.8, "conductivity_by_axis_W_per_m_K": {"a": 6.1, "b": 5.2, "c": 8.6}, "principal_conductivities_W_per_m_K": [5.2, 6.1, 9.1], "isotopically_pure_conductivity_W_per_m_K": 6.8, "conductivity_in_100_nm_grains_W_per_m_K": 4.9, "conductivity_by_axis_within_one_100_nm_grain_W_per_m_K": {"a": 4.5, "b": 3.8, "c": 6.1}, "frequency_below_which_heat_is_carried_in_100_nm_grains_cm-1": {"50%": 93, "90%": 268}, "percent_of_heat_by_the_lowest_three_branches_in_100_nm_grains": 63, "lattice_thermal_diffusivity_mm2_per_s": 3.2, "isochoric_heat_capacity_MJ_per_m3_K": 2.15, "heat_carriers": {"median_free_path_nm": 32, "median_speed_km_per_s": 3.4, "median_lifetime_ps": 8.1, "percent_of_heat_capacity_that_carries_half_the_heat": 1.4}, "frequency_below_which_heat_is_carried_cm-1": {"50%": 76, "90%": 216}, "percent_of_heat_by_frequency_cm-1": {"0 to 50": 22, "50 to 100": 43, "100 to 150": 18, "150 to 200": 6, "200 to 250": 3, "250 to 300": 2, "300 to 350": 2, "over 350": 4}, "percent_of_heat_by_branch": {"1": 22, "2": 31, "3": 19, "4": 9, "5": 3, "6": 3, "7 to 42": 14}, "modes_that_carry_the_most_heat": [{"branch": 2, "at": "q = (0, 0, 1/7)", "equivalent_wavevectors": 2, "frequency_cm-1": 35, "speed_km_per_s": 5.4, "lifetime_ps": 53, "percent_of_heat": 3.9}, {"branch": 3, "at": "q = (1/7, 0, −1/7)", "equivalent_wavevectors": 2, "frequency_cm-1": 54, "speed_km_per_s": 7.2, "lifetime_ps": 24, "percent_of_heat": 3.2}, {"branch": 3, "at": "q = (0, 1/5, 0)", "equivalent_wavevectors": 2, "frequency_cm-1": 48, "speed_km_per_s": 5.6, "lifetime_ps": 28, "percent_of_heat": 2.7}, {"branch": 3, "at": "q = (1/7, 0, 0)", "equivalent_wavevectors": 2, "frequency_cm-1": 53, "speed_km_per_s": 6.6, "lifetime_ps": 21, "percent_of_heat": 2.3}, {"branch": 3, "at": "q = (0, 0, 1/7)", "equivalent_wavevectors": 2, "frequency_cm-1": 55, "speed_km_per_s": 7.1, "lifetime_ps": 17, "percent_of_heat": 2.1}, {"branch": 2, "at": "q = (1/7, 0, −1/7)", "equivalent_wavevectors": 2, "frequency_cm-1": 29, "speed_km_per_s": 5.0, "lifetime_ps": 33, "percent_of_heat": 2.1}, {"branch": 2, "at": "q = (2/7, 1/5, −1/7)", "equivalent_wavevectors": 4, "frequency_cm-1": 69, "speed_km_per_s": 6.0, "lifetime_ps": 13, "percent_of_heat": 1.7}, {"branch": 3, "at": "q = (0, 1/5, 1/7)", "equivalent_wavevectors": 4, "frequency_cm-1": 65, "speed_km_per_s": 5.6, "lifetime_ps": 8.7, "percent_of_heat": 1.3}], "heat_capacity_weighted_anharmonic_linewidth_percent_of_frequency": 1.8, "cubic_forces_at_classical_thermal_displacements_percent_of_harmonic": 13, "four_phonon_percent_of_heat_carrying_phonons_scattering": 25, "tunnelling_percent_of_conductivity": 4}, "structure": {"cell": {"a": 6.794, "b": 8.089, "c": 7.06, "beta": 115.98}, "sites": [["Sb", "4a", 0, 0, 0], ["P", "4e", 0, 0.3323, 0.25], ["O", "4e", 0, 0.9097, 0.25], ["O", "8f", 0.0903, 0.2234, 0.1271], ["O", "8f", 0.1837, 0.4425, 0.4033]], "relaxed_in": "r²SCAN", "starting_structure": "a measured one from the Crystallography Open Database"}, "ground_state": {"method": "r²SCAN", "program": "dft", "energy_above_hull_meV_per_atom": 0, "magnetic_order": "none"}, "notes_on_the_results": {"notes": ["The direction of the lowest principal value lies along b.", "The conductivity would be 42% higher without four-phonon scattering, and 2% lower in the relaxation-time approximation.", "Our own correction for the longest sound waves, which phono3py's mesh samples poorly, gives 12% of the conductivity.", "Tunnelling isn't calculated again for the mean values without four-phonon scattering, with one isotope of each element and in grains, but is held at 0.26 W/(m K).", "By the fitted force constants, the lowest optical mode at Γ is 55 cm⁻¹, with 91% of its kinetic energy on O (62% on O3 and 24% on O2); and the lowest mode of the waves that double the cell, at q = (1/2, 1/2, 1/2), is 62 cm⁻¹, with 75% of its kinetic energy on O (47% on O3 and 26% on O2) and 21% on Sb.", "A separate calculation of its harmonic spectrum, by frozen waves, found no imaginary mode at its own wavevectors.", "The remaining notes are on the crystal's structure and ground state.", "Learned potentials relaxed some other structures of this formula and put them higher, and DFT didn't calculate them, so one may still be lower."]}, "run_times": {"this_property": ["Drawing of randomly displaced supercells: 2 s on 4 vCPUs (AMD EPYC).", "r²SCAN single point, 56 runs: from 7 s (56 atoms, 2×2×2 k-mesh) to 19 s (70 atoms, 12 k-points) on 16 vCPUs (AMD EPYC), summing to 9.4 min.", "r²SCAN single point, 48 runs: from 9 s (42 atoms, 4 k-points) to 67 s (70 atoms, 4 k-points) on 4 vCPUs, summing to 18 min.", "r²SCAN DFPT permittivity and Born charges with their ground state (14 atoms, 63 k-points, further k-points of its own for the field's response): 9 s on 16 vCPUs (AMD EPYC).", "phono3py and FourPhonon, phonon Boltzmann transport with three-phonon scattering and randomly sampled four-phonon processes, after a fit of force constants to given forces (14 atoms, 490 three-phonon q-points): 4.2 min on 16 vCPUs (AMD EPYC).", "Together these used 4.9 vCPU-hours."]}}